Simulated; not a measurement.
{"formula": "Ir2ZnB", "space_group": "P6_3/mmc", "property": "Bader charges", "method": {"name": "r²SCAN, with Bader's analysis of the density", "program": "our DFT code", "known_error": "In our tests on over 100 crystals, our DFT code's and VASP's mean charges of an element differed by 0.01 e in the median, and by about 0.3 e at most, in perchlorates, where our DFT code's match a calculation with all the electrons."}, "notes": ["A Bader charge is not an oxidation state: in a salt it's usually smaller, and in an alloy it also counts how the atoms share the space.", "Our own script averages the atoms' charges, and gives any maximum of the density on a bond between two like atoms of a non-metal or metalloid to those atoms.", "Electrons between the atoms, as in an electride, count as an atom's unless the density has a maximum there.", "The values leave out spin–orbit coupling."], "values": {"mean_charges_e": {"Ir": -0.41, "Zn": 0.46, "B": 0.37}, "mean_basin_volumes_Å3": {"Ir": 15.9, "Zn": 11.4, "B": 5.7}}, "structure": {"cell": {"a": 2.793, "c": 14.513}, "sites": [["Ir", "4f", "1/3", "2/3", 0.1492], ["Zn", "2a", 0, 0, 0], ["B", "2b", 0, 0, 0.25]], "relaxed_in": "r²SCAN", "starting_structure": "a calculated one from the Open Quantum Materials Database"}, "ground_state": {"method": "r²SCAN", "program": "our DFT code", "energy_above_hull_meV_per_atom": 23, "magnetic_order": "none"}, "notes_on_the_results": {"notes": ["The remaining notes are on the crystal's structure and ground state.", "Another structure of this formula, one from Alexandria in space group Cmcm, lies 17 meV per atom below the crystal."]}, "run_times": {"this_property": ["Our DFT code, r²SCAN single point with Bader charges (8 atoms, 1,296 k-points): 24 s on 4 vCPUs (AMD EPYC)."]}}